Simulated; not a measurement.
{"formula": "LiY2OsO6", "space_group": "P2_1/c", "property": "electric field gradients and quadrupole couplings", "method": {"name": "r²SCAN", "program": "dft", "known_error": "These runs use the DFT code's usual PAW data, as the ground state did."}, "notes": ["The gradients are for atoms at rest. Vzz is the tensor's principal value of largest size. A coupling is the size of eQVzz/h, for the isotope's tabulated quadrupole moment Q (Stone, IAEA, INDC(NDS)-0833, 2021). A site's number counts its element's sites in the structure's order.", "Spin–orbit coupling is left out, which can move the gradients at and beside Os. In our tests it moved some heavy elements' by next to nothing, and Bi's in Bi₂Se₃ by over half.", "We haven't compared a gradient at Os with measurement, so the known error doesn't cover it.", "The gradients are those of the magnetic state, whose order, uneven filling of the orbitals or slight distortion can give a site a gradient or an asymmetry that the structure's symmetry forbids. Where it makes a site's atoms differ, the largest is given. An NQR line leaves out the hyperfine field of that order, which would split it.", "The gradient at Os depends on how its open d shell is filled, which spin–orbit coupling, left out here, can change. In our tests on four salts of Fe with nearly degenerate d orbitals, the splittings were mostly 1.6 to 3 times too large.", "The remaining notes are on the crystal's structure and ground state.", "A non-collinear magnetic order, of which none was calculated, may be lower.", "With spin–orbit coupling a gap in r²SCAN is usually too narrow, so it needn't be nearer the real one than the gap without.", "The magnetic orders were compared without spin–orbit coupling, which is strong on Os, and can change which is lowest.", "r²SCAN can choose the wrong magnetic order, or give one to a crystal that really has none."], "caution": "Some of these results are doubtful; see the notes after them.", "values": {"sites": {"Li": {"Vzz_1e21_V_per_m2": -0.063, "asymmetry": 0.89, "isotope": "7Li", "quadrupole_coupling_size_MHz": 0.061, "highest_NQR_line_MHz": 0.034}, "Y": {"Vzz_1e21_V_per_m2": -8.06, "asymmetry": 0.52}, "Os": {"Vzz_1e21_V_per_m2": 3.36, "asymmetry": 0.73, "Vzz_axis": "at 80° to its shortest bond (to O)", "isotope": "189Os", "quadrupole_coupling_size_MHz": 69.8, "highest_NQR_line_MHz": 37.8}, "O1": {"Vzz_1e21_V_per_m2": 4.98, "asymmetry": 0.59, "isotope": "17O", "quadrupole_coupling_size_MHz": 3.08, "highest_NQR_line_MHz": 0.873}, "O2": {"Vzz_1e21_V_per_m2": 5.81, "asymmetry": 0.66, "isotope": "17O", "quadrupole_coupling_size_MHz": 3.6, "highest_NQR_line_MHz": 1.01}, "O3": {"Vzz_1e21_V_per_m2": 5.53, "asymmetry": 0.27, "isotope": "17O", "quadrupole_coupling_size_MHz": 3.42, "highest_NQR_line_MHz": 1.01}}}, "structure": {"cell": {"a": 5.278, "b": 5.688, "c": 9.164, "beta": 124.12}, "sites": [["Li", "2a", 0, 0, 0], ["Y", "4e", 0.2256, 0.0774, 0.7475], ["Os", "2d", 0.5, 0, 0.5], ["O", "4e", 0.1404, 0.1817, 0.4448], ["O", "4e", 0.2623, 0.706, 0.4359], ["O", "4e", 0.3761, 0.0455, 0.2563]], "relaxed_in": "r²SCAN", "starting_structure": "a calculated one from the Open Quantum Materials Database"}, "ground_state": {"method": "r²SCAN", "program": "dft", "energy_above_hull_meV_per_atom": 0, "magnetic_order": "antiferromagnetic"}, "notes_on_the_results": {"notes": ["By Löwdin's projections in the DFT code, Os's d orbitals hold 5.75 electrons, and dxy + dx²−y² − (dxz + dyz)/2 − dz² is 0.00, with z along the axis of Vzz. These counts move charge from anions to cations, so they compare only between sites with like neighbours, and to about 0.03 electron. A positive imbalance makes Vzz more positive, but uneven p orbitals, which aren't counted, often outweigh it.", "Where the asymmetry is near 1, Vzz's sign and axis say little.", "The remaining notes are on the crystal's structure and ground state.", "The ground state's band edges weren't searched for again with spin–orbit coupling, so its gap with that may be too wide.", "Without a U, the gap in r²SCAN of a compound with moments on an open d shell can be several times too narrow."]}, "run_times": {"this_property": ["r²SCAN single point with electric field gradients (40 atoms, 96 k-points, spin-polarised): 83 s on 16 vCPUs (Intel Xeon).", "r²SCAN single point (40 atoms, 96 k-points, spin-polarised): 1.8 min on 16 vCPUs (Intel Xeon).", "Together these used 50 vCPU-minutes."]}}